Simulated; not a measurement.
{"series": "on several surfaces: RuCp₂ dissociates at a C–H bond of a ring", "what_changes": "the surface", "about": "These values are gathered from the members' own records, and the series may have further members that aren't given here. A pair of members is compared in the methods that have both. The methods disagree on it if two put it in opposite orders, each by more than any stated margin, and it's otherwise too close to tell if one is within that margin. Signs are counted likewise. A percentage is null where the mean size is within the margin. Agreement between methods doesn't show that they're right.", "quantities": [{"quantity": "the barrier from the lowest earlier minimum on the surface to the saddle, in eV", "methods_and_checks": ["Plane-wave PAW DFT on slabs in the DFT code, with no zero-point terms. A learned potential proposed the structures, r²SCAN+rVV10 converged them, and any other method is a single point on those. This sort of step missed our check against measurements. Against 10 barriers from the gas to the dissociation of H₂, CH₄ and NH₃ on elemental metals, derived from experiments, r²SCAN+rVV10 was off by 0.34 eV on average (55% of their mean size), and too low in 9. Of 24 differences over 0.3 eV between those cases, r²SCAN+rVV10 had the right sign in 24, and was off by 0.26 eV (35%) on average. Most of the references are for a rigid face, where ours relaxes. That of H₂ on Ru is on the way in from the gas, where ours is a later saddle. No precursor was checked. RPBE has no dispersion term, so can put a state that dispersion binds, as it does a large adsorbed molecule, far too high. The methods' agreement is therefore also counted without it."], "members": [{"member": "Ir(111), with a quarter layer of O in fcc hollows (2×2)", "note": "Its own record lists a doubt. Its path starts with one bond already parted, for which no saddle was located.", "r²SCAN+rVV10": 0.02, "rev-vdW-DF2": 0.01, "RPBE": 0.06}, {"member": "Pt(111), with a quarter layer of O in fcc hollows (2×2)", "note": "Its own record lists a doubt. Its path starts with one bond already parted, for which no saddle was located.", "r²SCAN+rVV10": 0.01, "rev-vdW-DF2": 0.01, "RPBE": 0.05}, {"member": "Ru(0001), with a quarter layer of O in hcp hollows (2×2)", "r²SCAN+rVV10": 0.33, "rev-vdW-DF2": 0.34, "RPBE": 0.61}, {"member": "bare Ir(111)", "note": "Its own record lists a doubt. Its saddle is very loose, or another motion's.", "r²SCAN+rVV10": 0.2, "rev-vdW-DF2": 0.17, "RPBE": 0.07}, {"member": "bare Pt(111)", "note": "Only a later part of the step has a saddle."}, {"member": "bare Ru(0001)", "r²SCAN+rVV10": 0.21, "rev-vdW-DF2": 0.2, "RPBE": 0.17}], "agreement": {"margin": 0.03, "all methods but RPBE": {"on_each_member's_sign": {"agree": 3, "disagree": 0, "too_close_to_tell": 2}, "on_each_pair's_order": {"agree": 8, "disagree": 0, "too_close_to_tell": 2}}, "all methods": {"on_each_member's_sign": {"agree": 3, "disagree": 0, "too_close_to_tell": 2}, "on_each_pair's_order": {"agree": 6, "disagree": 0, "too_close_to_tell": 4}}, "rev-vdW-DF2 against r²SCAN+rVV10": {"on_each_member's_sign": {"agree": 3, "disagree": 0, "too_close_to_tell": 2}, "on_each_pair's_order": {"agree": 8, "disagree": 0, "too_close_to_tell": 2}, "mean_difference": -0.008, "mean_absolute_difference_as_percent_of_the_mean_size": 7.8, "mean_absolute_difference_in_changes_between_members_as_percent_of_their_mean_size": 10.8}, "RPBE against r²SCAN+rVV10": {"on_each_member's_sign": {"agree": 3, "disagree": 0, "too_close_to_tell": 2}, "on_each_pair's_order": {"agree": 6, "disagree": 0, "too_close_to_tell": 4}, "mean_difference": 0.038, "mean_absolute_difference_as_percent_of_the_mean_size": 68.8, "mean_absolute_difference_in_changes_between_members_as_percent_of_their_mean_size": 108.4}}}, {"quantity": "the largest rise on the whole way from the reactants to the products, any desorption included, in eV", "methods_and_checks": ["Plane-wave PAW DFT on slabs in the DFT code, with no zero-point terms. A learned potential proposed the structures, r²SCAN+rVV10 converged them, and any other method is a single point on those. This sort of step missed our check against measurements. Against 10 barriers from the gas to the dissociation of H₂, CH₄ and NH₃ on elemental metals, derived from experiments, r²SCAN+rVV10 was off by 0.34 eV on average (55% of their mean size), and too low in 9. Of 24 differences over 0.3 eV between those cases, r²SCAN+rVV10 had the right sign in 24, and was off by 0.26 eV (35%) on average. Most of the references are for a rigid face, where ours relaxes. That of H₂ on Ru is on the way in from the gas, where ours is a later saddle. No precursor was checked. RPBE has no dispersion term, so can put a state that dispersion binds, as it does a large adsorbed molecule, far too high. The methods' agreement is therefore also counted without it."], "members": [{"member": "Ir(111), with a quarter layer of O in fcc hollows (2×2)", "note": "Its own record lists a doubt. Its path starts with one bond already parted, for which no saddle was located.", "r²SCAN+rVV10": 0.02, "rev-vdW-DF2": 0.01, "RPBE": 0.68}, {"member": "Pt(111), with a quarter layer of O in fcc hollows (2×2)", "note": "Its own record lists a doubt. Its path starts with one bond already parted, for which no saddle was located.", "r²SCAN+rVV10": 0.01, "rev-vdW-DF2": 0.01, "RPBE": 0.9}, {"member": "Ru(0001), with a quarter layer of O in hcp hollows (2×2)", "r²SCAN+rVV10": 0.33, "rev-vdW-DF2": 0.34, "RPBE": 1.13}, {"member": "bare Ir(111)", "note": "Its own record lists a doubt. Its saddle is very loose, or another motion's.", "r²SCAN+rVV10": 0.2, "rev-vdW-DF2": 0.17, "RPBE": 0.51}, {"member": "bare Pt(111)", "note": "Only a later part of the step has a saddle."}, {"member": "bare Ru(0001)", "r²SCAN+rVV10": 0.21, "rev-vdW-DF2": 0.2, "RPBE": 0.82}], "agreement": {"margin": 0.03, "all methods but RPBE": {"on_each_member's_sign": {"agree": 3, "disagree": 0, "too_close_to_tell": 2}, "on_each_pair's_order": {"agree": 8, "disagree": 0, "too_close_to_tell": 2}}, "all methods": {"on_each_member's_sign": {"agree": 3, "disagree": 0, "too_close_to_tell": 2}, "on_each_pair's_order": {"agree": 5, "disagree": 3, "too_close_to_tell": 2}}, "rev-vdW-DF2 against r²SCAN+rVV10": {"on_each_member's_sign": {"agree": 3, "disagree": 0, "too_close_to_tell": 2}, "on_each_pair's_order": {"agree": 8, "disagree": 0, "too_close_to_tell": 2}, "mean_difference": -0.008, "mean_absolute_difference_as_percent_of_the_mean_size": 7.8, "mean_absolute_difference_in_changes_between_members_as_percent_of_their_mean_size": 10.8}, "RPBE against r²SCAN+rVV10": {"on_each_member's_sign": {"agree": 3, "disagree": 0, "too_close_to_tell": 2}, "on_each_pair's_order": {"agree": 5, "disagree": 3, "too_close_to_tell": 2}, "mean_difference": 0.654, "mean_absolute_difference_as_percent_of_the_mean_size": 424.7, "mean_absolute_difference_in_changes_between_members_as_percent_of_their_mean_size": 162.7}}}, {"quantity": "the saddle's energy from the gas, in eV", "methods_and_checks": ["Plane-wave PAW DFT on slabs in the DFT code, with no zero-point terms. A learned potential proposed the structures, r²SCAN+rVV10 converged them, and any other method is a single point on those. This sort of step missed our check against measurements. Against 10 barriers from the gas to the dissociation of H₂, CH₄ and NH₃ on elemental metals, derived from experiments, r²SCAN+rVV10 was off by 0.34 eV on average (55% of their mean size), and too low in 9. Of 24 differences over 0.3 eV between those cases, r²SCAN+rVV10 had the right sign in 24, and was off by 0.26 eV (35%) on average. Most of the references are for a rigid face, where ours relaxes. That of H₂ on Ru is on the way in from the gas, where ours is a later saddle. No precursor was checked. RPBE has no dispersion term, so can put a state that dispersion binds, as it does a large adsorbed molecule, far too high. The methods' agreement is therefore also counted without it."], "members": [{"member": "Ir(111), with a quarter layer of O in fcc hollows (2×2)", "note": "Its own record lists a doubt. Its path starts with one bond already parted, for which no saddle was located.", "r²SCAN+rVV10": -1.26, "rev-vdW-DF2": -0.98, "RPBE": 0.63}, {"member": "Pt(111), with a quarter layer of O in fcc hollows (2×2)", "note": "Its own record lists a doubt. Its path starts with one bond already parted, for which no saddle was located.", "r²SCAN+rVV10": -1.1, "rev-vdW-DF2": -0.77, "RPBE": 0.87}, {"member": "Ru(0001), with a quarter layer of O in hcp hollows (2×2)", "rev-vdW-DF2": -0.51, "RPBE": 1.13}, {"member": "bare Ir(111)", "note": "Its own record lists a doubt. Its saddle is very loose, or another motion's.", "rev-vdW-DF2": -0.53, "RPBE": 0.51}, {"member": "bare Pt(111)", "note": "Only a later part of the step has a saddle."}, {"member": "bare Ru(0001)", "r²SCAN+rVV10": -1.1, "rev-vdW-DF2": -0.79, "RPBE": 0.82}]}, {"quantity": "the reaction energy, in eV", "methods_and_checks": ["Plane-wave PAW DFT on slabs in the DFT code, with no zero-point terms. A learned potential proposed the structures, r²SCAN+rVV10 converged them, and any other method is a single point on those. This sort of step missed our check against measurements. Against 10 barriers from the gas to the dissociation of H₂, CH₄ and NH₃ on elemental metals, derived from experiments, r²SCAN+rVV10 was off by 0.34 eV on average (55% of their mean size), and too low in 9. Of 24 differences over 0.3 eV between those cases, r²SCAN+rVV10 had the right sign in 24, and was off by 0.26 eV (35%) on average. Most of the references are for a rigid face, where ours relaxes. That of H₂ on Ru is on the way in from the gas, where ours is a later saddle. No precursor was checked. RPBE has no dispersion term, so can put a state that dispersion binds, as it does a large adsorbed molecule, far too high. The methods' agreement is therefore also counted without it."], "members": [{"member": "Ir(111), with a quarter layer of O in fcc hollows (2×2)", "note": "Its own record lists a doubt.", "r²SCAN+rVV10": -1.4, "rev-vdW-DF2": -1.13, "RPBE": 0.53}, {"member": "Pt(111), with a quarter layer of O in fcc hollows (2×2)", "note": "Its own record lists a doubt.", "r²SCAN+rVV10": -1.65, "rev-vdW-DF2": -1.31, "RPBE": 0.52}, {"member": "Ru(0001), with a quarter layer of O in hcp hollows (2×2)", "r²SCAN+rVV10": -1.28, "rev-vdW-DF2": -0.95, "RPBE": 0.84}, {"member": "bare Ir(111)", "note": "Its own record lists a doubt. In RPBE another of its products lies lower.", "r²SCAN+rVV10": -1.64, "rev-vdW-DF2": -1.19, "RPBE": 0.68}, {"member": "bare Pt(111)", "note": "Its value was withheld."}, {"member": "bare Ru(0001)", "r²SCAN+rVV10": -1.98, "rev-vdW-DF2": -1.61, "RPBE": 0.06}], "agreement": {"margin": 0.03, "all methods but RPBE": {"on_each_member's_sign": {"agree": 5, "disagree": 0}, "on_each_pair's_order": {"agree": 9, "disagree": 0, "too_close_to_tell": 1}}, "all methods": {"on_each_member's_sign": {"agree": 0, "disagree": 5}, "on_each_pair's_order": {"agree": 7, "disagree": 1, "too_close_to_tell": 2}}, "rev-vdW-DF2 against r²SCAN+rVV10": {"on_each_member's_sign": {"agree": 5, "disagree": 0}, "on_each_pair's_order": {"agree": 9, "disagree": 0, "too_close_to_tell": 1}, "mean_difference": 0.352, "mean_absolute_difference_as_percent_of_the_mean_size": 22.1, "mean_absolute_difference_in_changes_between_members_as_percent_of_their_mean_size": 24.2}, "RPBE against r²SCAN+rVV10": {"on_each_member's_sign": {"agree": 0, "disagree": 5}, "on_each_pair's_order": {"agree": 7, "disagree": 1, "too_close_to_tell": 2}, "mean_difference": 2.12, "mean_absolute_difference_as_percent_of_the_mean_size": 133.1, "mean_absolute_difference_in_changes_between_members_as_percent_of_their_mean_size": 55.2}}}, {"quantity": "the adsorption energy, in eV", "methods_and_checks": ["Plane-wave PAW DFT on slabs in the DFT code, with no zero-point terms. A learned potential proposed the structures, r²SCAN+rVV10 converged them, and any other method is a single point on those. This sort of step missed our check against measurements. Against 10 barriers from the gas to the dissociation of H₂, CH₄ and NH₃ on elemental metals, derived from experiments, r²SCAN+rVV10 was off by 0.34 eV on average (55% of their mean size), and too low in 9. Of 24 differences over 0.3 eV between those cases, r²SCAN+rVV10 had the right sign in 24, and was off by 0.26 eV (35%) on average. Most of the references are for a rigid face, where ours relaxes. That of H₂ on Ru is on the way in from the gas, where ours is a later saddle. No precursor was checked. RPBE has no dispersion term, so can put a state that dispersion binds, as it does a large adsorbed molecule, far too high. The methods' agreement is therefore also counted without it."], "members": [{"member": "Ru(0001), with a quarter layer of O in hcp hollows (2×2)", "r²SCAN+rVV10": -1.09, "rev-vdW-DF2": -0.85, "RPBE": 0.52}, {"member": "bare Ir(111)", "note": "Its own record lists a doubt.", "r²SCAN+rVV10": -0.96, "rev-vdW-DF2": -0.7, "RPBE": 0.44}, {"member": "bare Pt(111)", "note": "Its own record lists a doubt. Its path starts with one bond already parted, for which no saddle was located. Its barrier is out of a deeper well, in which a bond has already changed.", "r²SCAN+rVV10": -1.06, "rev-vdW-DF2": -0.79, "RPBE": 0.44}, {"member": "bare Ru(0001)", "r²SCAN+rVV10": -1.31, "rev-vdW-DF2": -0.99, "RPBE": 0.64}], "agreement": {"margin": 0.03, "all methods but RPBE": {"on_each_member's_sign": {"agree": 4, "disagree": 0}, "on_each_pair's_order": {"agree": 5, "disagree": 0, "too_close_to_tell": 1}}, "all methods": {"on_each_member's_sign": {"agree": 0, "disagree": 4}, "on_each_pair's_order": {"agree": 0, "disagree": 5, "too_close_to_tell": 1}}, "rev-vdW-DF2 against r²SCAN+rVV10": {"on_each_member's_sign": {"agree": 4, "disagree": 0}, "on_each_pair's_order": {"agree": 5, "disagree": 0, "too_close_to_tell": 1}, "mean_difference": 0.273, "mean_absolute_difference_as_percent_of_the_mean_size": 24.7, "mean_absolute_difference_in_changes_between_members_as_percent_of_their_mean_size": 23.1}, "RPBE against r²SCAN+rVV10": {"on_each_member's_sign": {"agree": 0, "disagree": 4}, "on_each_pair's_order": {"agree": 0, "disagree": 4, "too_close_to_tell": 2}, "mean_difference": 1.61, "mean_absolute_difference_as_percent_of_the_mean_size": 146.2, "mean_absolute_difference_in_changes_between_members_as_percent_of_their_mean_size": 163.0}}}]}